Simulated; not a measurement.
{"formula": "GeTe", "space_group": "R3m", "property": "core-level binding energy in X-ray photoemission", "of": {"line": "Te 3d5/2"}, "method": {"name": "HSE06 without the valence electrons' spin–orbit coupling, with a core electron taken out of one atom in a supercell of 32 atoms, and the valence electrons relaxed (ΔSCF)", "program": "dft", "known_error": "In our tests without moments, this calculation in HSE06 put 15 measured lines of elements past Ti too low by 0.4 to 2.8 eV, so only differences between one element's crystals should be set against measurements."}, "notes": ["The hole leaves the supercell charged. The DFT code adds 0.06 eV for its periodic images, with the electrons' permittivity of 31.0 to 39.9 that it gives in r²SCAN.", "Counted from the valence band's top, an energy tells as much of that top as of the atom's charge, and a spectrum that is counted from the Fermi level would lie higher.", "If the valence band's top is mainly of the p states of Te, spin–orbit coupling would raise it, and the energy with it, by tenths of an eV.", "The energies are the calculation's own, with no measured line to set their scale. In the supercell, the DFT code's search for a lower state of the electrons was off. Satellites, vibrations and surfaces are left out.", "The remaining notes are on the crystal's structure and ground state.", "A real form can lie above another if it is made at high pressure or temperature. DFT can also misrank two forms, as r²SCAN puts rutile above anatase, and hcp Co above bcc.", "Without spin–orbit coupling, a narrow gap in r²SCAN+rVV10 of a compound of Sb, Te, Hg or Tl can be too wide as well as too narrow."], "caution": "The crystal's structure or ground state is in some doubt; see the notes after the results.", "values": {"binding_energy_from_the_valence_band_top_eV": 569.69, "counted_from": "the valence band's top"}, "structure": {"cell": {"a": 4.172, "c": 10.81}, "sites": [["Ge", "3a", 0, 0, 0], ["Te", "3a", 0, 0, 0.4677]], "relaxed_in": "r²SCAN+rVV10", "starting_structure": "a calculated one from the Materials Project"}, "ground_state": {"method": "r²SCAN+rVV10", "program": "dft", "energy_above_hull_meV_per_atom": 24, "magnetic_order": "none"}, "notes_on_the_results": {"notes": ["The same calculation in plain r²SCAN gives 572.50 eV. Part of that difference is the core's own, and alike in all of the element's crystals.", "The energies include +0.21 eV, by which a finer search of the k-points moves their zero in the ground state's own functional.", "The remaining notes are on the crystal's structure and ground state.", "The crystal lies 24 meV per atom above another structure of this formula, one from Alexandria in space group R-3m, whose strongest bonds, judged by their lengths, form layers."]}, "run_times": {"this_property": ["HSE06 single point (2 atoms, 128 k-points): 7 s on 16 vCPUs (AMD EPYC).", "r²SCAN DFPT permittivity and Born charges with their ground state (2 atoms, 9×9×9 k-mesh, 18×18×18 k-mesh for the density and further k-points of its own for the field's response): 1.7 min on 4 vCPUs (AMD EPYC).", "pydefect, image-charge correction: 2 s on 4 vCPUs (AMD EPYC).", "HSE06 ΔSCF core-level binding energy from a ground state and a spin-polarised core-hole run (32 atoms, 2×2×2 k-mesh): 13 min on 16 vCPUs (AMD EPYC).", "r²SCAN+rVV10 single point (2 atoms, 128 k-points): 5 s on 4 vCPUs (AMD EPYC).", "r²SCAN single point (2 atoms, 128 k-points): 4 s on 4 vCPUs (AMD EPYC).", "r²SCAN ΔSCF core-level binding energy from a ground state and a spin-polarised core-hole run (32 atoms, 2×2×2 k-mesh): 27 s on 16 vCPUs (AMD EPYC).", "Together these used 3.8 vCPU-hours."]}}